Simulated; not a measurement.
{"formula": "C14H10O2", "space_group": "P-1", "property": "band gap under pressure", "method": {"name": "r²SCAN+rVV10, from cells of slightly less and more volume with the shape and atoms relaxed, at 0 K", "program": "dft", "known_error": "In our tests of r²SCAN on nine mostly stiff crystals without moments, the gap's dE/d ln V was on average 1.0 eV from the measured one and its dE/dP 7 meV per GPa, though a soft crystal's error per GPa can be many times that."}, "notes": ["Its molecules, chains or layers are only weakly bound to one another, so the modulus, and any slope per GPa, is rough.", "The remaining notes are on the crystal's structure and ground state.", "In a crystal of molecules, the gap in r²SCAN+rVV10 was typically 35 to 45% narrower than by G₀W₀ in our tests."], "caution": "Some of these results are doubtful; see the notes after them.", "structure": {"cell": {"a": 8.108, "b": 8.16, "c": 8.572, "alpha": 93.87, "beta": 116.84, "gamma": 103.92}, "sites": [["C", "2i", 0.1436, 0.2906, 0.1839], ["C", "2i", 0.1727, 0.3577, 0.0516], ["C", "2i", 0.189, 0.1399, 0.2259], ["C", "2i", 0.2042, 0.904, 0.5683], ["C", "2i", 0.2193, 0.9454, 0.4192], ["C", "2i", 0.2457, 0.277, 0.9576], ["C", "2i", 0.2563, 0.7633, 0.6328], ["C", "2i", 0.257, 0.0533, 0.1325], ["C", "2i", 0.2794, 0.3576, 0.8183], ["C", "2i", 0.2857, 0.1251, -0.0007], ["C", "2i", 0.2856, 0.8474, 0.3331], ["C", "2i", 0.3013, 0.8939, 0.1772], ["C", "2i", 0.3233, 0.6633, 0.549], ["C", "2i", 0.3382, 0.7059, 0.4018], ["H", "2i", 0.0895, 0.3538, 0.2578], ["H", "2i", 0.1444, 0.4786, 0.0221], ["H", "2i", 0.1422, 0.3371, 0.6958], ["H", "2i", 0.1527, 0.9833, 0.6311], ["H", "2i", 0.2496, 0.7341, 0.7519], ["H", "2i", 0.3476, 0.0612, 0.9341], ["H", "2i", 0.3739, 0.3043, 0.7859], ["H", "2i", 0.3469, 0.4969, 0.8663], ["H", "2i", 0.3666, 0.5547, 0.6018], ["H", "2i", 0.3919, 0.6323, 0.3357], ["O", "2i", 0.1664, 0.0856, 0.3638], ["O", "2i", 0.3487, 0.8057, 0.0915]], "relaxed_in": "r²SCAN+rVV10", "starting_structure": "a measured one from the Crystallography Open Database"}, "values": {"gap_slope_with_pressure_meV_per_GPa": -89.7, "gap_slope_with_log_volume_eV": 1.03, "least_direct_gap_slope_with_log_volume_eV": 1.03, "hydrostatic_bulk_modulus_GPa": 11.5}, "ground_state": {"method": "r²SCAN+rVV10", "program": "dft", "energy_above_hull_meV_per_atom": 187, "band_gap_eV": 2.64, "magnetic_order": "none"}, "notes_on_the_results": {"notes": ["With 2% less and more volume (steps of 0.02 in ln V), and the shape and atoms relaxed, the pressure changes by +0.25 and −0.21 GPa, which is a bulk modulus of 11.5 GPa. Each 1% of volume changes a by 0.50%, b by 0.11% and c by 0.26%, and the angles too.", "The r²SCAN+rVV10 gap changes by −20 meV when squeezed and by +22 meV when stretched, so dE/d ln V is 1.03 eV and dE/dP is −89.7 meV per GPa.", "The gap stays direct, so the least direct gap has nearly the same slope.", "Its elastic constants didn't settle whether the structure is mechanically stable, and these results are for it with its symmetry kept.", "The remaining notes are on the crystal's structure and ground state.", "Its volume ends 7% smaller than in the measured structure from which it began. The calculation leaves out thermal and zero-point expansion."]}, "run_times": {"this_property": ["r²SCAN+rVV10 relaxation in a fixed cell, 11 runs (52 atoms, 96 k-points): from 23 s (5 steps) to 1.9 min (9 steps) on 16 vCPUs, summing to 12 min.", "r²SCAN+rVV10 single point with band energies, 3 runs (52 atoms, 3×3×3 k-mesh, bands at 48 k-points): 8 to 28 s each on 16 vCPUs, summing to 48 s.", "Together these used 3.3 vCPU-hours."]}}